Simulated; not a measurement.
{"formula": "La7ReCl12", "space_group": "R-3", "property": "electric field gradients and quadrupole couplings", "method": {"name": "r²SCAN+rVV10", "program": "dft", "known_error": "In our tests on 74 crystals, none a known magnet or with a U, 83 quadrupole couplings lay typically 10% from the measured ones, but small ones can be far off, and in four salts with nearly degenerate d orbitals Fe's Mössbauer splittings were mostly 1.6 to 3 times too large."}, "notes": ["The gradients are for atoms at rest. Vzz is the tensor's principal value of largest size. A coupling is the size of eQVzz/h, for the isotope's tabulated quadrupole moment Q (Stone, IAEA, INDC(NDS)-0833, 2021). A site's number counts its element's sites in the structure's order. The gradients are calculated with harder PAW data than usual, which can change the gradients at elements other than Re by about a tenth.", "Spin–orbit coupling is left out, which can move the gradients at and beside Re. In our tests it moved some heavy elements' by next to nothing, and Bi's in Bi₂Se₃ by over half.", "The gradients are those of the magnetic state, whose order, uneven filling of the orbitals or slight distortion can give a site a gradient or an asymmetry that the structure's symmetry forbids. Where it makes a site's atoms differ, the largest is given. An NQR line leaves out the hyperfine field of that order, which would split it.", "The remaining notes are on the crystal's structure and ground state.", "r²SCAN+rVV10 can choose the wrong magnetic order, or give one to a crystal that really has none."], "caution": "Some of these results are doubtful; see the notes after them.", "values": {"sites": {"La1": {"Vzz_1e21_V_per_m2": -0.65, "asymmetry": 0.0, "isotope": "139La", "quadrupole_coupling_size_MHz": 3.23, "highest_NQR_line_MHz": 0.692}, "La2": {"Vzz_1e21_V_per_m2": -4.79, "asymmetry": 0.42, "isotope": "139La", "quadrupole_coupling_size_MHz": 23.8, "highest_NQR_line_MHz": 5.02}, "Re": {"Vzz_1e21_V_per_m2": -11.5, "asymmetry": 0.0, "Vzz_axis": "along c", "isotope": "187Re", "quadrupole_coupling_size_MHz": 538, "highest_NQR_line_MHz": 161}, "Cl1": {"Vzz_1e21_V_per_m2": -2.93, "asymmetry": 0.82, "isotope": "35Cl", "quadrupole_coupling_size_MHz": 5.79, "highest_NQR_line_MHz": 3.21}, "Cl2": {"Vzz_1e21_V_per_m2": -1.5, "asymmetry": 0.47, "isotope": "35Cl", "quadrupole_coupling_size_MHz": 2.96, "highest_NQR_line_MHz": 1.53}}}, "structure": {"cell": {"a": 15.018, "c": 10.101}, "sites": [["La", "3a", 0, 0, 0], ["La", "18f", 0.0331, 0.1672, 0.3401], ["Re", "3b", 0, 0, 0.5], ["Cl", "18f", 0.0248, 0.5697, 0.1644], ["Cl", "18f", 0.0379, 0.1744, 0.8456]], "relaxed_in": "r²SCAN+rVV10", "starting_structure": "a calculated one from the Alexandria database"}, "ground_state": {"method": "r²SCAN+rVV10", "program": "dft", "energy_above_hull_meV_per_atom": 68, "magnetic_order": "ferromagnetic", "kind_of_order_is_decided_in_this_method": false}, "notes_on_the_results": {"notes": ["By Löwdin's projections, Re's d orbitals hold 6.15 electrons, and dxy + dx²−y² − (dxz + dyz)/2 − dz² is +0.05, with z along the axis of Vzz. These counts move charge from anions to cations, so they compare only between sites with like neighbours, and to about 0.03 electron. A positive imbalance makes Vzz more positive, but uneven p orbitals, which aren't counted, often outweigh it.", "Where the asymmetry is near 1, Vzz's sign and axis say little.", "The remaining notes are on the crystal's structure and ground state.", "The magnetic order is undecided, since a rougher run with opposed spins, which are slight within the atomic spheres, ended near or below parallel spins and wasn't followed up.", "In r²SCAN+rVV10, a gap as narrow as this crystal's is often half the real one, or less."]}, "run_times": {"this_property": ["r²SCAN+rVV10 single point with electric field gradients (20 atoms, 4×4×4 k-mesh, spin-polarised, 800 eV cutoff): 1.7 min on 16 vCPUs (AMD EPYC).", "r²SCAN+rVV10 single point (20 atoms, 4×4×4 k-mesh, spin-polarised): 69 s on 16 vCPUs (Intel Xeon).", "Together these used 45 vCPU-minutes."]}}